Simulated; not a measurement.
{"formula": "Na4Ni(P2O7)F2", "space_group": "Imma", "property": "altermagnetism and spin splitting", "method": {"name": "r²SCAN+U (U = 2.4 eV on Ni)", "program": "dft", "known_error": "Its classing of a given order agreed with a second analysis for all 137 antiferromagnets in our tests, and r²SCAN overstated the largest splitting by 40% in the one metal that we set against photoemission (Yang et al., arXiv:2405.12575)."}, "notes": ["These values belong to the calculated collinear order, which may well not be the real one, and another order would have others.", "A mean splitting is over a k-mesh with points where symmetry allows no splitting, which in our tests made it typically 5% too low, and can hide most of a small one.", "The remaining notes are on the crystal's structure and ground state.", "In our tests on oxides of divalent Mn or Ni, the gap in r²SCAN with a U was mostly too narrow, by up to 1.8 eV.", "r²SCAN+U can choose the wrong magnetic order, or give one to a crystal that really has none."], "caution": "Some of these results are doubtful; see the notes after them.", "structure": {"cell": {"a": 7.035, "b": 14.954, "c": 7.759}, "sites": [["Na", "8g", 0.25, 0.0167, 0.25], ["Na", "8h", 0, 0.1389, 0.9513], ["Ni", "4c", 0.25, 0.25, 0.25], ["P", "8h", 0, 0.1524, 0.5311], ["O", "4e", 0, 0.25, 0.6291], ["O", "8h", 0, 0.0847, 0.6745], ["O", "16j", 0.1803, 0.1495, 0.422], ["F", "4a", 0, 0, 0], ["F", "4e", 0, 0.25, 0.1329]], "relaxed_in": "r²SCAN+U (U = 2.4 eV on Ni)", "starting_structure": "a calculated one from the Materials Project"}, "values": {"is_altermagnet": true, "largest_spin_moment_within_a_sphere_μB": 1.72, "wave_type": "d", "mean_splitting_in_the_top_1_eV_of_filled_states_eV": 0.009, "mean_splitting_in_the_bottom_1_eV_of_empty_states_eV": 0.005, "largest_splitting_in_those_filled_states_eV": 0.057, "is_clearly_below_other_sorts_of_order": false, "best_other_order_less_best_altermagnet_meV_per_magnetic_atom": 0.0}, "ground_state": {"method": "r²SCAN+U", "program": "dft", "energy_above_hull_meV_per_atom": 0, "magnetic_order": "antiferromagnetic"}, "notes_on_the_results": {"notes": ["In the calculated order, spins are opposed in all of the Ni–Ni pairs at 3.52 Å. The real crystal's pattern can be another.", "It is an altermagnet, of d-wave type. No translation or inversion takes one spin's atoms to the other's, but a twofold rotation does. So the two spins' bands are split, with a sign that changes across two surfaces through Γ. Of the orders that were searched, the best that isn't an altermagnet lies within 0.5 meV per Ni of it, which is too close to rank. That compares the best order of each sort on the structure and k-points of the search's rougher runs, and so leaves out what each gains by relaxing. The two oppose about the same shares of the near pairs of spins, so a list of orders by those shares may show them as one. An order that alternates from cell to cell is no altermagnet. For each of the 4 distinct ways to double the cell, the one that is most like this order was also run, with no atom moved from this order's own relaxed structure. The lowest of those, which alternates across the (010) planes, lies within 0.5 meV per Ni of it, which is too close to rank. The energy that is given for the best other order counts the lowest of the doubled cells too.", "The splittings leave out spin–orbit coupling, and are between each band and the same band of the other spin at its k-point. The largest splitting found in the top 1 eV of the filled states is 0.057 eV, between −0.90 and −0.84 eV from the valence top, at the zone-boundary point k = (0.5, 0, 0.5). Bands are paired in order of energy, which understates a splitting where they cross. Here k is in the reciprocal axes of the conventional cell."]}, "run_times": {"this_property": ["r²SCAN+U single point, 5 runs (spin-polarised): from 20 s (32 atoms, 4×4×4 k-mesh) to 60 s (64 atoms, 32 k-points) on 16 vCPUs (AMD EPYC), summing to 3.7 min."]}}